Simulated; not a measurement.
{"formula": "GaP3O9", "space_group": "Cc", "property": "large polarons", "method": {"name": "r²SCAN, by Fröhlich's model and Feynman's solution of it, from the band masses, the Born charges and the vibrations at Γ", "program": "dft", "known_error": "In our tests on six simple semiconductors and halides, the electrons' coupling lay within 20% of the value that follows from measurements in five (listed by Devreese, arXiv:cond-mat/0004497) and was half of it in CuCl (whose measured phonon we took from memory), and holes, edges of d or f bands and compounds of Pb, Bi or Po weren't tested."}, "notes": ["Masses are in electron masses, at the polar phonons' energy from each band edge, and α is the Fröhlich coupling. The model leaves out short-range forces, which can trap a carrier whatever its α.", "Here k is in the reciprocal vectors of the cell that is given.", "The remaining notes are on the crystal's structure and ground state.", "A crystal with this formula and space group has been made, but this one began from another, predicted structure, and needn't have the same arrangement of atoms.", "The gap in r²SCAN is typically 20 to 30% too narrow, by our tests."], "caution": "The crystal's structure or ground state is in some doubt; see the notes after the results.", "values": {"electron_frohlich_coupling": 2.13, "electron_polaron_binding_meV": 179, "electron_polaron_mass_m_e": 0.84, "hole_frohlich_coupling": 7.2, "hole_polaron_binding_meV": null, "hole_polaron_mass_m_e": null, "mean_longitudinal_polar_phonon_meV": 82}, "structure": {"cell": {"a": 13.005, "b": 6.403, "c": 9.331, "beta": 126.53}, "sites": [["Ga", "4a", 0, 0.239, 0], ["P", "4a", 0.1354, 0.1022, 0.8214], ["P", "4a", 0.2432, 0.4513, 0.7362], ["P", "4a", 0.3628, 0.0859, 0.676], ["O", "4a", 0.026, 0.1154, 0.8327], ["O", "4a", 0.1186, 0.0378, 0.1819], ["O", "4a", 0.1524, 0.4046, 0.0892], ["O", "4a", 0.1656, 0.3294, 0.7906], ["O", "4a", 0.2653, 0.0525, 0.0084], ["O", "4a", 0.2783, 0.2832, 0.6465], ["O", "4a", 0.3589, 0.4596, 0.4028], ["O", "4a", 0.3988, 0.0277, 0.3392], ["O", "4a", 0.4684, 0.1514, 0.6659]], "relaxed_in": "r²SCAN", "starting_structure": "a calculated one from the Alexandria database"}, "ground_state": {"method": "r²SCAN", "program": "dft", "energy_above_hull_meV_per_atom": 8, "magnetic_order": "none"}, "notes_on_the_results": {"notes": ["ε∞ is 2.62 and ε₀ is 5.94, and 1/ε∞ − 1/ε₀, as a mean over directions, is 0.214. The longitudinal polar modes that screen most lie between 38 and 164 meV. One mean stands for them only roughly.", "Electrons, at Γ: the conductivity mass is 0.55, and α uses ⟨√m⟩² = 0.54. Summed over the polar modes, α is 2.13, and with a mean phonon of 82 meV the length √(ħ/2mω) is 9.3 Å. The polaron is bound by 179 meV, and its mass is 0.84.", "Holes, at the zone-boundary point k = (0.5, 0.5, −0.5): the conductivity mass is 7.5, and α uses ⟨√m⟩² = 6.2. Summed over the polar modes, α is 7.20, and with a mean phonon of 82 meV the length √(ħ/2mω) is 2.7 Å. The polaron is bound by 692 meV, and its mass is 190. With the band's anisotropy, the coupling adds to the polaron's mass, to first order, as α = 8.95 would in a round band. By direction and band, the masses run from about 2.5 to 20 or more, so one mass stands for them only roughly. The polaron's binding and mass count as no value, since so strongly coupled a carrier may well trap itself and hop, which a large polaron's model doesn't describe. Many carriers would lie further from the edge than the band was followed, so the conductivity mass and the polaron's mass are rough. At Γ the valence bands are within 0.05 eV of this edge, so these carriers' values are rough.", "Each band within 0.12 eV of an edge is calculated out to 0.4 Å⁻¹ from it, and interpolated smoothly between the calculated directions. The conductivity mass is from the carriers' mean squared speed in those bands, by Boltzmann's weights. Their kT is set to two fifths of the phonons' energy, so that a parabolic band's current would be carried at that energy.", "For the coupling and the range of masses, a band is taken as a parabola in each direction, which understates α and the polaron's mass where it flattens further out. Where it doesn't reach the phonons' energy, the parabola is fitted where it comes nearest to that, and is rough. In the coupling, a split-off band counts by its Boltzmann factor at 300 K, or is left out if it's over 0.04 eV away and flat in some direction. A polaron's mass is the conductivity mass times the factor that Feynman's whole solution gives for the ellipsoid that best fits its band.", "The remaining notes are on the crystal's structure and ground state.", "The crystal lies 8 meV per atom above another structure of this formula, one from the Materials Project in space group Cc too but with its atoms arranged differently."]}, "run_times": {"this_property": ["r²SCAN DFPT Γ-point phonons, permittivity and Born charges with their ground state (26 atoms, 36 k-points, further k-points of its own for the field's response): 2.0 min on 16 vCPUs (Intel Xeon).", "r²SCAN single point with band energies, 2 runs (26 atoms, 36 k-points): 47 s (bands at 105 k-points) and 61 s (bands at 189 k-points) on 16 vCPUs (Intel Xeon).", "Together these used 61 vCPU-minutes."]}}